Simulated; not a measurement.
{"formula": "Ba2CoTeO6", "space_group": "Fm-3m", "property": "relaxed structure and formation energy", "method": {"name": "r²SCAN+U (U = 2.3 eV on Co)", "program": "dft", "known_error": "On oxides and halides with a U in our tests, it missed measured formation enthalpies by 0.03 eV per atom and volumes by 1% on average. Its competing phases and elements may have used one too. Put on one zero, their energies agreed within 0.13 meV per atom in nine of ten, but about one magnetic run in fifty ended in another state."}, "notes": ["A learned potential took the relaxation's first steps, and DFT finished it. No distortion of lower symmetry was looked for, except any that an order of spins or orbitals brings, so the crystal may be unstable against one.", "The values with spin–orbit coupling rest on a further run, with no atom moved and the spins started along c. All the others leave it out.", "The hull is built from a list of measured and predicted phases of these elements, in the same method. Most of those were relaxed by a learned potential and then loosely by DFT, which in a few left the potential's cell as it was.", "The energies of the metals with a U, and of O₂, F₂ and Cl₂, each have a shift that is fitted to measured formation enthalpies.", "The formation energy is relative to bcc Ba, Co's fitted energy, trigonal Te and O₂'s fitted energy.", "Its gap is called direct or indirect in the zone of the magnetic cell, which is twice as large as the crystal's primitive cell and folds its bands.", "In our tests on oxides, the gap in r²SCAN with a U missed measured ones by 0.5 eV on average, and was about as often too wide as too narrow.", "r²SCAN+U can choose the wrong magnetic order, or give one to a crystal that really has none."], "caution": "Some of these results are doubtful; see the notes after them.", "values": {"formation_energy_eV_per_atom": -2.222, "energy_above_hull_meV_per_atom": 0, "band_gap_eV": 2.09, "gap_is_direct": false, "least_direct_gap_eV": 2.2, "density_g_per_cm3": 6.82, "volume_Å3_per_atom": 13.56, "magnetic_order": "antiferromagnetic", "kind_of_order_is_decided_in_this_method": true, "net_moment_μB_per_formula_unit": 0.0, "formation_energy_with_spin_orbit_eV_per_atom": -2.215, "band_gap_with_spin_orbit_eV": 2.1, "dimensions_of_bonding": 3, "is_polar": false, "nearest_neighbours_Å": {"Te–O": 1.94, "Co–O": 2.14, "Ba–O": 2.89}, "neighbours": {"Ba": "12 O at 2.89 Å [BaO₁₂ cuboctahedron]", "Co": "6 O at 2.14 Å [CoO₆ octahedron]", "Te": "6 O at 1.94 Å [TeO₆ octahedron]", "O": "1 Te at 1.94 Å, 1 Co at 2.14 Å (Te–O–Co 180°) and 4 Ba at 2.89 Å"}, "shortest_distances_of_other_pairs_Å": {"Ba–Co": 3.53}, "lowest_mixture_of_other_formulas": [{"formula": "Ba3TeO6", "space_group": "P-1", "share_of_atoms": 0.444, "formation_energy_eV_per_atom": -2.586, "structure_is_by_analogy": true}, {"formula": "Co3O4", "space_group": "Fd-3m", "share_of_atoms": 0.233, "formation_energy_eV_per_atom": -1.309, "structure_is_from": "the Materials Project"}, {"formula": "BaTeO3", "space_group": "P2_1/m", "share_of_atoms": 0.167, "formation_energy_eV_per_atom": -2.186, "structure_is_from": "the Materials Project"}, {"formula": "Ba3Te2O9", "space_group": "P6_3/mmc", "share_of_atoms": 0.156, "formation_energy_eV_per_atom": -2.252, "structure_is_from": "the Materials Project"}], "energy_above_that_mixture_meV_per_atom": -53}, "structure": {"cell": {"a": 8.155}, "sites": [["Ba", "8c", 0.25, 0.25, 0.25], ["Co", "4a", 0, 0, 0], ["Te", "4b", 0.5, 0.5, 0.5], ["O", "24e", 0.2622, 0, 0]], "relaxed_in": "r²SCAN+U (U = 2.3 eV on Co)", "before_relaxation": {"source": "a calculated one from the Alexandria database", "space_group": "Fm-3m", "cell": {"a": 8.248}, "sites": [["Ba", "8c", 0.25, 0.25, 0.25], ["Co", "4a", 0, 0, 0], ["Te", "4b", 0.5, 0.5, 0.5], ["O", "24e", 0.2615, 0, 0]]}}, "notes_on_the_results": {"notes": ["Through its 12 O, Ba shares faces with 6 Ba, 4 Co and 4 Te, and corners with 12 Ba. Through its 6 O, Co shares faces with 8 Ba, and corners with 6 Te. Through its 6 O, Te shares faces with 8 Ba, and corners with 6 Co.", "Another structure of this formula, one from OQMD in space group P-3m1, lies 2 meV per atom above the crystal, which counts as a tie, and its volume is about 3% larger.", "Occupations of the d shells' natural orbitals, out of 1 for each spin, with U = 2.3 eV on Co: Co, majority 1.00 × 3, 0.99 × 2 and minority 0.99 × 2, 0.10 × 2, 0.05.", "The electrons with a U may settle in several states, and this is the lowest that a search found in this cell. The orbitals with a U have less symmetry than the starting structure, and the atoms were free to follow."]}, "run_times": {"relaxation_and_ground_state": ["The learned potential PET-OMat, first guess at the structure, which DFT may not use (10 atoms): 9 s on 4 vCPUs (AMD EPYC).", "r²SCAN+U single point, 2 runs (10 atoms, 4×4×4 k-mesh, spin-polarised): 9 to 12 s each on 4 vCPUs (AMD EPYC).", "r²SCAN+U search for the lowest filling of the orbitals, 2 runs (spin-polarised, light settings): 8 s (20 atoms, 8 k-points) and 28 s (10 atoms, 16 k-points) on 4 vCPUs (AMD EPYC).", "r²SCAN+U single point, 10 runs: from 7 s (10 atoms, 4×4×4 k-mesh, light settings) to 18 s (20 atoms, 32 k-points, spin-polarised, light settings) on 4 vCPUs (AMD EPYC), summing to 1.9 min.", "r²SCAN+U relaxation, 2 runs (10 atoms, 4×4×4 k-mesh, spin-polarised, 5 steps): 16 to 17 s each on 4 vCPUs (AMD EPYC).", "r²SCAN+U relaxation, 3 runs (spin-polarised): from 11 s (10 atoms, 432 k-points, 2 steps) to 42 s (20 atoms, 216 k-points, 5 steps) on 16 vCPUs (AMD EPYC), summing to 65 s.", "r²SCAN+U single point with band energies, 4 runs (20 atoms, spin-polarised): from 10 s (24 k-points, bands at 14 k-points) to 35 s (216 k-points, bands at 10 k-points) on 16 vCPUs (AMD EPYC), summing to 1.7 min.", "r²SCAN+U+SOC single point with band energies (20 atoms, 24 k-points, bands at 14 k-points): 89 s on 16 vCPUs (AMD EPYC).", "Together these used 82 vCPU-minutes."]}}